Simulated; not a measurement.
{"material": "Cu(111) on ThO₂(111) (fluorite structure)", "family": "metal films on oxides and halides", "design": {"metal": "Cu(111)", "substrate": "ThO2(111)"}, "interface": "Cu(111) on ThO₂(111) (fluorite structure)", "metal_structure": "fcc", "model": "A clean film on a clean face, at 0 K. It is strained to a common cell with at least six of its atoms to a layer, and never to a smaller one or a multiple of that, even where the two lattices match, so it usually meets the face at many different sites. The work of adhesion is the work to part them, or twice the metal's surface energy if that is less. The contact angle follows from it by the Young–Dupré equation.", "method": "r²SCAN+rVV10 with PAW at 450 eV, in the DFT code. The learned potential PET-MAD searched for the face's reconstruction and the film's placing, and DFT relaxed the lowest that it found, with the ceramic's lower half held and the film's outer layers rigid. There is no dipole correction. Each material's crystal and surface energy, and an insulator's band edges, were calculated once beforehand, and aren't among this design's timed runs.", "check_against_measurements": {"summary": "The work of adhesion was compared with published wetting, mostly read at second hand (Harding 1970, Ogino 1973, Li 1992, Gladkikh 2015, and others). Nearly all is of liquid drops, whose works were divided by 0.78, the median ratio of the liquids' measured tensions to the calculated surface energies. On 46 pairs, changes were 0.73 J/m² off, against 0.84 for predicting none, but changes of substrate alone were no better than predicting none, and Fe, Co and Ni on silica came out about 1 J/m² too low. So the least change is supported only for a change of metal. A single contact angle, fitted to all pairs, does better, at 0.60. Pairs that reacted in the laboratory were left out, though some are allowed here, such as Ti on MgO. The angle was not scored, and the height and the barrier are unchecked. Three pairs that were found later, on Y₂O₃ and BaTiO₃, were missed by 0.4 to 0.6 J/m², and leave those figures nearly as they are. Only 16 of the listed crystals were compared, so the rest are unchecked, as are films of Sb, Bi and compounds.", "properties": {"work of adhesion": {"bar": "missed, with an error in a change of 0.73 J/m² where at most 0.45 was allowed, and 73% of signs right where 80% were needed", "least_change_taken_as_resolved": "0.8 J/m²"}}, "failed": {"a work of adhesion's change between two substrates": "an error in a change of 0.68 J/m², against a bar of 0.45 and 0.60 for predicting no change"}}, "known_limit": "The work to part is the strained film's, while the metal's surface energy is the unstrained one. The contact angle, the cap on the work of adhesion and any interface energy therefore mix the two, and may be biased where the strain changes the film's area by over 5%, as it does in this cell. The size of that bias wasn't calculated.", "work_of_adhesion_J_per_m2": 1.0, "work_to_part_J_per_m2": 1.0, "work_to_part_before_sides_relax_J_per_m2": 1.13, "work_to_part_by_PET_MAD_J_per_m2": 0.72, "given_back_as_sides_relax_J_per_m2": {"film": 0.12, "ceramic": 0.01}, "contact_angle_degrees": 118, "metal_surface_energy_J_per_m2": 1.85, "ceramic_surface_energy_mean_of_both_faces_J_per_m2": 1.17, "first_layer_above_highest_ceramic_atom_angstrom": 2.17, "first_layer_to_nearest_ceramic_atom": {"Cu–O": {"least_angstrom": 2.15, "mean_angstrom": 2.62, "film_atoms": 7, "film_atoms_near_the_least": 3, "near_means_within_angstrom": 0.35}, "Cu–Th": {"least_angstrom": 3.08, "mean_angstrom": 3.26, "film_atoms": 7, "film_atoms_near_the_least": 7, "near_means_within_angstrom": 0.35}}, "in_the_top_angstrom_of_a_cell_of_the_bare_face": "1 O and 1 Th", "area_angstrom2": 40.5, "film_principal_strains": [0.0271, 0.0271], "angle_as_laid_between_film_shortest_in_plane_bond_and_face_shortest_repeat_degrees": 10.9, "k_mesh": [4, 4, 1], "electron_barrier_with_HSE06_edges_eV": 2.42, "ceramic_HSE06_gap_on_its_mesh_eV": 6.26, "barrier_range_over_the_middle_atoms_eV": 0.21, "barrier_definition": "The bulk's HSE06 conduction edge, lined up on the electrostatic potential at the slab's middle atoms, less the slab's r²SCAN+rVV10 Fermi level. The range is the span of those atoms' line-ups. That span is between single sites of a thin, relaxed slab, and isn't the mean's error. In 173 test designs the innermost atoms alone moved the mean by at most about 0.25 eV.", "bulk_HSE06_and_r2SCAN_edges_seconds_on_16_CPUs": 8, "structure_relaxed_by_PET_MAD": {"cell_angstrom": [[0.0, 6.842, 0.0], [-5.926, -3.421, 0.0], [0.0, 0.0, 27.179]], "elements": ["O", "O", "O", "Th", "Th", "Th", "O", "O", "O", "O", "O", "O", "Th", "Th", "Th", "O", "O", "O", "O", "O", "O", "Th", "Th", "Th", "O", "O", "O", "Cu", "Cu", "Cu", "Cu", "Cu", "Cu", "Cu", "Cu", "Cu", "Cu", "Cu", "Cu", "Cu", "Cu", "Cu", "Cu", "Cu", "Cu", "Cu", "Cu", "Cu", "Cu", "Cu", "Cu", "Cu", "Cu", "Cu", "Cu"], "positions_angstrom": [[-0.001, 2.282, 5.5], [-3.952, 2.282, 5.5], [-1.977, -1.14, 5.5], [-1.977, 1.142, 6.263], [-0.002, 4.563, 6.263], [-3.953, -2.28, 6.263], [-3.952, -0.0, 7.082], [-1.977, 3.421, 7.082], [-0.001, -0.0, 7.082], [-1.975, 1.14, 8.637], [-0.0, 4.561, 8.637], [-3.951, 4.561, 8.637], [-3.95, 0.0, 9.46], [-1.975, 3.421, 9.46], [0.0, 0.0, 9.46], [-5.929, -1.14, 10.294], [-3.952, 2.283, 10.289], [-1.979, 5.703, 10.286], [-3.982, 0.028, 11.854], [-1.989, 3.39, 11.855], [-5.895, -3.414, 11.852], [-5.932, -1.137, 12.711], [-3.958, 2.286, 12.705], [-1.98, -1.136, 12.668], [-1.965, 1.097, 13.426], [-5.979, 1.151, 13.435], [-3.932, -2.245, 13.427], [-3.479, -1.663, 15.439], [-4.238, 0.813, 15.66], [-5.953, -1.124, 15.757], [-1.734, 0.43, 15.434], [-5.139, 3.27, 15.663], [-0.793, 4.705, 15.438], [-2.563, 2.818, 15.665], [-2.001, -1.12, 17.427], [-2.83, 1.321, 17.617], [-4.492, -0.654, 17.628], [-6.282, -2.619, 17.629], [-3.705, 3.785, 17.62], [-5.398, 1.797, 17.617], [-1.16, 3.334, 17.63], [-0.591, -0.628, 19.623], [-1.438, 1.815, 19.623], [-3.131, -0.14, 19.623], [-4.824, -2.095, 19.623], [-2.284, 4.259, 19.623], [-3.977, 2.304, 19.623], [-5.67, 0.349, 19.623], [-3.413, -1.606, 21.679], [-4.26, 0.838, 21.679], [-5.953, -1.117, 21.679], [-1.72, 0.349, 21.679], [-5.106, 3.282, 21.679], [-0.873, 4.748, 21.679], [-2.566, 2.793, 21.679]]}, "structure_relaxed_by_DFT": {"cell_angstrom": [[0.0, 6.842, 0.0], [-5.926, -3.421, 0.0], [0.0, 0.0, 27.179]], "elements": ["O", "O", "O", "Th", "Th", "Th", "O", "O", "O", "O", "O", "O", "Th", "Th", "Th", "O", "O", "O", "O", "O", "O", "Th", "Th", "Th", "O", "O", "O", "Cu", "Cu", "Cu", "Cu", "Cu", "Cu", "Cu", "Cu", "Cu", "Cu", "Cu", "Cu", "Cu", "Cu", "Cu", "Cu", "Cu", "Cu", "Cu", "Cu", "Cu", "Cu", "Cu", "Cu", "Cu", "Cu", "Cu", "Cu"], "positions_angstrom": [[-0.001, 2.282, 5.5], [-3.952, 2.282, 5.5], [-1.977, -1.14, 5.5], [-1.977, 1.142, 6.263], [-0.002, 4.563, 6.263], [-3.953, -2.28, 6.263], [-3.952, -0.0, 7.082], [-1.977, 3.421, 7.082], [-0.001, -0.0, 7.082], [-1.975, 1.14, 8.637], [-0.0, 4.561, 8.637], [-3.951, 4.561, 8.637], [-3.95, 0.0, 9.46], [-1.975, 3.421, 9.46], [0.0, 0.0, 9.46], [-5.927, -1.14, 10.289], [-3.951, 2.28, 10.28], [-1.976, 5.702, 10.272], [-3.97, 0.02, 11.86], [-1.985, 3.399, 11.86], [-5.902, -3.415, 11.86], [-5.928, -1.139, 12.696], [-3.952, 2.282, 12.677], [-1.977, -1.139, 12.64], [-1.968, 1.104, 13.422], [-5.966, 1.154, 13.426], [-3.926, -2.253, 13.427], [-3.474, -1.657, 15.445], [-4.232, 0.816, 15.684], [-5.947, -1.123, 15.774], [-1.72, 0.425, 15.443], [-5.123, 3.268, 15.684], [-0.788, 4.705, 15.448], [-2.555, 2.814, 15.689], [-1.998, -1.123, 17.431], [-2.826, 1.318, 17.617], [-4.49, -0.659, 17.622], [-6.276, -2.619, 17.622], [-3.701, 3.782, 17.618], [-5.394, 1.795, 17.617], [-1.153, 3.327, 17.623], [-0.588, -0.636, 19.603], [-1.435, 1.807, 19.603], [-3.128, -0.148, 19.603], [-4.821, -2.103, 19.603], [-2.281, 4.251, 19.603], [-3.974, 2.296, 19.603], [-5.668, 0.341, 19.603], [-3.41, -1.614, 21.658], [-4.257, 0.83, 21.658], [-5.95, -1.125, 21.658], [-1.717, 0.341, 21.658], [-5.103, 3.274, 21.658], [-0.87, 4.74, 21.658], [-2.564, 2.785, 21.658]]}, "run_times": ["search of a film's placings with PET-MAD (55 atoms): 33 s on 16 vCPUs (Intel Xeon).", "r²SCAN+rVV10 relaxation of a slab, 5 runs (27 to 55 atoms): 20 to 112 s each on 16 vCPUs (AMD EPYC).", "r²SCAN+rVV10 levels of a slab (55 atoms): 64 s on 16 vCPUs (AMD EPYC)."]}